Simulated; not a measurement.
{"formula": "EuHgSn", "space_group": "P6_3mc", "property": "vacancy", "of": {"defect": "Eu vacancy", "charge": 0}, "method": {"name": "r²SCAN supercell, relaxed in a fixed cell", "program": "dft", "known_error": "In 25 pure metals the vacancy's energy was 0.3 eV from the measured one on average and up to 1.1 eV off; no alloy or metallic compound was checked, and of magnetic compounds only two oxides, whose O vacancies were 0.3 and 0.9 eV too high."}, "notes": ["It is in a ferromagnetic supercell of 48 atoms that repeats every 9.8 Å.", "Without a U, a semilocal functional misjudges the 4f shell of Eu. So a vacancy that changes the number of 4f electrons may be 1 eV or more off, and in an oxide one that adds to them is probably too cheap.", "In the compound the chemical potential of Eu is at most its element's, and wherever it is lower, the vacancy costs less by as much.", "The values leave out spin–orbit coupling.", "The remaining notes are on the crystal's structure and ground state.", "r²SCAN puts Eu's filled 4f levels too high, which narrows the gap of a compound of divalent Eu or closes it, and its volume can be 5% too small.", "r²SCAN can choose the wrong magnetic order in a metal."], "caution": "Some of these results are doubtful; see the notes after them.", "structure": {"cell": {"a": 4.919, "c": 7.916}, "sites": [["Eu", "2a", 0, 0, 0], ["Hg", "2b", "1/3", "2/3", 0.1946], ["Sn", "2b", "1/3", "2/3", 0.7841]], "relaxed_in": "r²SCAN", "starting_structure": "a calculated one from the Materials Project"}, "values": {"formation_energy_with_its_atom_put_in_its_element_eV": 2.23, "the_same_with_no_atom_moved_eV": 2.45, "element_as": "distorted bcc Eu (space group Cmme, antiferromagnetic in r²SCAN)", "change_of_net_moment_muB": -8.1}, "ground_state": {"method": "r²SCAN", "program": "dft", "energy_above_hull_meV_per_atom": 0, "magnetic_order": "ferromagnetic", "kind_of_order_is_decided_in_this_method": false}, "notes_on_the_results": {"notes": ["The energy with no atom moved is rough, since it adds the gain by relaxing as found on the relaxation's coarser k-points.", "Relaxing moves the nearest atoms: 6 Hg by 0.04 to 0.19 Å inwards; 6 Sn by up to 0.10 Å inwards.", "The final run's finer k-points lowered the vacancy's energy by 0.13 eV, which is included. A learned potential (PET-OMat) gave DFT its first guess, and found no other low minimum by pushing the atoms around this vacancy.", "The remaining notes are on the crystal's structure and ground state.", "Learned potentials relaxed some other structures of this formula and put them higher, and DFT didn't calculate them, so one may still be lower.", "The magnetic order is undecided, since the lowest states are too close to rank with confidence.", "Spin–orbit coupling takes the ground state's density of states at the Fermi level from 0.14 to 0.18 per eV per atom."]}, "run_times": {"this_property": ["The learned potential PET-OMat, relaxations of a supercell with a vacancy (47 atoms, 1 defect position): 32 s on 16 vCPUs (AMD EPYC).", "r²SCAN relaxation in a fixed cell, 2 runs (18 k-points, spin-polarised, 5 steps): 2.1 min (47 atoms) and 2.1 min (48 atoms) on 16 vCPUs (AMD EPYC).", "r²SCAN single point, 2 runs (6 atoms, spin-polarised): 20 s (144 k-points) and 62 s (1,152 k-points) on 4 vCPUs (AMD EPYC).", "r²SCAN single point, 2 runs (47 atoms, spin-polarised): 72 s (18 k-points) and 3.8 min (144 k-points) on 16 vCPUs (AMD EPYC).", "Together these used 2.7 vCPU-hours.", "Its runs, timed or not, include those on the perfect crystal, but not any shared ones behind its element's energy."]}}